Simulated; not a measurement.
{"formula": "Rb2Zn(H2P2O7)2·2H2O", "space_group": "P-1", "property": "refractive index and optical absorption", "method": {"name": "r²SCAN by independent particles, moved to HSE06's gap, without excitons, local fields, phonons or spin–orbit coupling", "program": "dft", "known_error": "In our tests on 54 crystals with direct gaps over 1.2 eV, it missed the refractive index measured below the gap by 3% on average, while Abbe numbers were about a quarter too high, and absorption near the edge was often only half the measured."}, "notes": ["The onsets share the error of HSE06's gap. In our tests on 19 crystals other than halides to which it gave over 6 eV, HSE06 missed the measured gap, mostly an edge of absorption, by 0.65 eV on average, and was usually too narrow.", "The remaining notes are on the crystal's structure and ground state.", "The gap in r²SCAN is typically 20 to 30% too narrow, by our tests."], "structure": {"cell": {"a": 6.93, "b": 7.382, "c": 7.735, "alpha": 81.46, "beta": 70.85, "gamma": 85.33}, "sites": [["Rb", "2i", 0.4023, 0.7777, 0.2084], ["Zn", "1a", 0, 0, 0], ["H", "2i", 0.1163, 0.3208, 0.7902], ["H", "2i", 0.1208, 0.1861, 0.6478], ["H", "2i", 0.2369, 0.4639, 0.0424], ["H", "2i", 0.4239, 0.2338, 0.4176], ["P", "2i", 0.1551, 0.2324, 0.2576], ["P", "2i", 0.2616, 0.6951, 0.7457], ["O", "2i", 0.0537, 0.2125, 0.7747], ["O", "2i", 0.0864, 0.7339, 0.6475], ["O", "2i", 0.1908, 0.1147, 0.1064], ["O", "2i", 0.2345, 0.1562, 0.4134], ["O", "2i", 0.2462, 0.4255, 0.1724], ["O", "2i", 0.2373, 0.5015, 0.8444], ["O", "2i", 0.2537, 0.8418, 0.8633], ["O", "2i", 0.4533, 0.7084, 0.5691]], "relaxed_in": "r²SCAN", "starting_structure": "a calculated one from the Materials Project"}, "values": {"refractive_index_at_long_wavelengths": 1.52, "electronic_permittivity": 2.32, "refractive_index_at_589_nm": 1.53, "refractive_index_at_589_nm_by_polarisation": {"at 45° from a": 1.51, "at 51° from b": 1.53, "at 25° from c": 1.56}, "birefringence_at_long_wavelengths": 0.042, "birefringence_at_589_nm": 0.043, "abbe_number": 86, "onset_of_direct_absorption_at_1_per_μm_eV": 7.87, "onset_above_band_gap_eV": 0.78, "onset_of_direct_absorption_at_10_per_μm_eV": 8.99, "direct_absorption_at_589_nm_per_μm": 0, "efficiency_of_an_ideal_solar_cell_0.5_μm_thick_by_direct_absorption_percent": 0.0}, "ground_state": {"method": "r²SCAN", "program": "dft", "energy_above_hull_meV_per_atom": 0, "magnetic_order": "none"}, "notes_on_the_results": {"notes": ["Every transition is moved up by 1.27 eV, which makes the least direct gap 7.12 eV, as in HSE06. The band gap in HSE06 is 7.08 eV, and without phonons nothing is absorbed between the two.", "The transition across r²SCAN's least direct gap, at Γ, is forbidden or nearly so: its Kane energy 2|p|²/m is under 0.01 eV. The first transition at that point whose mean Kane energy is 1 eV or more lies 1.63 eV higher.", "Direct absorption that is under 1 per μm, but can still matter in a thick piece, begins at the least direct gap of 7.12 eV.", "Some polarisation reaches 1 per μm at 7.55 eV, and at 8.20 eV all of them do, a spread of 0.65 eV. The first polarisation lies at 26° from b and the last at 19° from a, 86° apart.", "Up to 14 eV, the mean ε₂, smoothed, has a peak of 2.4 at 11.5 eV."]}, "run_times": {"this_property": ["HSE06 single point with band energies (31 atoms, 18 k-points, bands at 6 k-points): 30 s on 16 vCPUs (AMD EPYC).", "r²SCAN single point with independent-particle optics, 2 runs (31 atoms, 48 k-points): 25 s (1 k-point for the optics, 59 empty bands) and 3.9 min (89 empty bands) on 16 vCPUs (AMD EPYC).", "Together these used 78 vCPU-minutes."]}}